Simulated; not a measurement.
{"formula": "WMo2Se6", "space_group": "P3m1", "property": "Bader charges", "method": {"name": "r²SCAN+rVV10, with Bader's analysis of the density", "program": "our DFT code", "known_error": "In our tests on over 100 crystals, our DFT code's and VASP's mean charges of an element differed by 0.01 e in the median, and by about 0.3 e at most, in perchlorates, where our DFT code's match a calculation with all the electrons."}, "notes": ["Sites are numbered by element in the order of the structure's list, and are given only where an element's atoms differ by 0.05 e or more.", "A Bader charge is not an oxidation state: in a salt it's usually smaller, and in an alloy it also counts how the atoms share the space.", "Our own script averages the atoms' charges, and gives any maximum of the density on a bond between two like atoms of a non-metal or metalloid to those atoms.", "The values leave out spin–orbit coupling."], "caution": "The crystal's structure or ground state is in some doubt; see the notes after the results.", "structure": {"cell": {"a": 3.303, "c": 20.275}, "sites": [["W", "1a", 0, 0, 0], ["Mo", "1a", 0, 0, 0.3535], ["Mo", "1b", "1/3", "2/3", 0.6765], ["Se", "1a", 0, 0, 0.5947], ["Se", "1a", 0, 0, 0.7583], ["Se", "1b", "1/3", "2/3", 0.0821], ["Se", "1b", "1/3", "2/3", 0.2718], ["Se", "1b", "1/3", "2/3", 0.4353], ["Se", "1b", "1/3", "2/3", 0.9179]], "relaxed_in": "r²SCAN+rVV10", "starting_structure": "a calculated one from the Alexandria database"}, "values": {"mean_charges_e": {"W": 1.17, "Mo": 1.06, "Se": -0.55}, "charges_of_unlike_sites_e": {"Se1": -0.53, "Se2": -0.53, "Se3": -0.59, "Se4": -0.53, "Se5": -0.53, "Se6": -0.59}, "mean_basin_volumes_Å3": {"W": 14.2, "Mo": 13.8, "Se": 24.9}}, "ground_state": {"method": "r²SCAN+rVV10", "program": "our DFT code", "energy_above_hull_meV_per_atom": 9, "magnetic_order": "none"}, "notes_on_the_results": {"notes": ["The remaining notes are on the crystal's structure and ground state.", "At its size, the gap in r²SCAN+rVV10 is typically 20 to 40% too narrow, by our tests, and can be under half the real one."]}, "run_times": {"this_property": ["Our DFT code, r²SCAN+rVV10 single point with Bader charges (9 atoms, 242 k-points): 33 s on 4 vCPUs (AMD EPYC)."]}}